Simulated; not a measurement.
{"formula": "CaVMnP2", "space_group": "I-4m2", "property": "magnetocrystalline anisotropy and orbital moments", "method": {"name": "r²SCAN with spin–orbit coupling, in the projected form, by second variation, summed by tetrahedra", "program": "dft", "known_error": "On 20 ferromagnetic metals in our tests, given their measured structures and orders, it had the measured easy direction for 16 and the anisotropy constant within a factor of two for 10, but another order can reverse its sign. r²SCAN has no unique form for spins that can tilt. On 60 random magnets with small cells, in the DFT code but with smearing, older PAW data and coarser k-meshes, the spin–orbit part in its multicollinear form, which we trust less, differed from the projected form's by a median of 21%, and had the other sign for 6. In the projected form, second variation came within 10% of self-consistent runs for 56 of the 58 of those that had both."}, "notes": ["In the calculated order, spins are opposed in all of the Mn–V pairs at 2.73 Å and in none of the Mn–Mn pairs at 3.86 Å. The real crystal's pattern can be another.", "The anisotropy field is 2K/M, the magnetic hardness is √(K/μ₀M²), and the bound on the energy product is for a coercivity as large as that field.", "The anisotropy is for 0 K, and includes the dipolar energy. We haven't tested the orbital moments against measurements.", "The remaining notes are on the crystal's structure and ground state.", "r²SCAN can give a metal moments that are too large, or that the real one lacks, and can choose the wrong order."], "structure": {"cell": {"a": 3.857, "c": 11.872}, "sites": [["Ca", "2a", 0, 0, 0], ["V", "2c", 0, 0.5, 0.25], ["Mn", "2d", 0, 0.5, 0.75], ["P", "4e", 0, 0, 0.3686]], "relaxed_in": "r²SCAN", "starting_structure": "a calculated one from the Alexandria database"}, "values": {"anisotropy_constant_MJ_per_m3": 0.42, "anisotropy_energy_meV_per_magnetic_atom": 0.11, "easy_axis": "c", "direction_is_clear_of_the_k_point_error": true, "anisotropy_field_T": 4.0, "magnetic_hardness_parameter": 2.8, "bound_on_the_energy_product_kJ_per_m3": 13, "spin_magnetisation_T": 0.26, "orbital_moments_μB": {"spins along c": {"V": -0.026, "Mn": 0.017}, "spins along a": {"V": -0.024, "Mn": 0.011}}}, "ground_state": {"method": "r²SCAN", "program": "dft", "energy_above_hull_meV_per_atom": 82, "magnetic_order": "ferrimagnetic"}, "notes_on_the_results": {"notes": ["Spin–orbit coupling is added to the collinear state by second variation. In r²SCAN the spin moments within atomic spheres are V −1.33, Mn 3.34, P 0.03 μB. The magnetic atoms are taken to be those of V and Mn.", "The easy axis is c. Spins at right angles to it, along a, cost 0.114 meV per magnetic atom more, so K = 0.42 MJ/m³, to within about 0.01 from the k-points and how they are summed.", "In meV per magnetic atom, the energy along a less that along c is made of +0.097 from spin–orbit coupling in second variation with smearing, −0.006 from removing the smearing and +0.023 from the dipolar fields between the atoms (without a sample's shape). Half the change in each element's spin–orbit energy is Ca +0.000, V +0.021, Mn +0.071, P +0.005. That splits what two elements cause together equally between them, and would add up to the first part if second order were exact.", "Orbital moments are means over a site's atoms, projected on orthogonalised (Löwdin) atomic orbitals, in second variation, and positive where parallel to the atom's spin.", "The dipolar part is summed over the spin density of the run without spin–orbit coupling. It leaves out each atom's field on itself, taking an atom to be all the points that lie nearest to it. With touching spheres as the atoms, it would be +0.026 meV per magnetic atom, in place of +0.023.", "In its projected form, r²SCAN sees the spin density only along the direction that is being tested, so a tilt of the spins away from that direction has no exchange field.", "The finest k-mesh has 4,096 points. The directions' energies are summed on it by tetrahedra, which have no smearing but converge more slowly with the k-mesh. The density, the spin and orbital moments and the elements' shares have a Gaussian smearing of 0.1 eV. The PAW data and the cutoff, of 528 eV, are the defaults of the DFT code."]}, "run_times": {"this_property": ["r²SCAN single point (5 atoms, 512 k-points, spin-polarised): 19 s on 4 vCPUs (Intel Xeon).", "NumPy and SciPy, dipolar sum over the spin density: 2 s on 4 vCPUs (Intel Xeon).", "r²SCAN single point with force-theorem magnetic anisotropy, continued from the converged state, 2 runs (5 atoms, 512 k-points, spin-polarised): 28 s and 1.9 min (4,096-point k-mesh for the non-self-consistent bands) on 4 vCPUs (Intel Xeon).", "Together these used 11 vCPU-minutes."]}}